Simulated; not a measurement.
{"formula": "GdInO3", "space_group": "Pnma", "property": "lattice thermal conductivity", "of": {"temperature_K": 300}, "method": {"name": "the phonons' Boltzmann equation with three-phonon, four-phonon and isotope scattering but none by spins, and wave-like tunnelling between branches, on forces from r²SCAN", "program": "The DFT code, phono3py 4.13 and FourPhonon 1.3, with our own scripts for the force constants", "known_error": "In our test of r²SCAN near 300 K on 7 crystals with such strongly damped phonons, it was typically a factor of 1.4 from the measured value, and mostly too low. None of those was a metal or a magnet, or held hydrogen."}, "notes": ["The crystal is taken as perfectly ordered, and any mixing of its elements on one kind of site, as in a solid solution, would usually lower the conductivity, and greatly if their masses differ widely.", "The conductivity is a mean over directions, for the perfect lattice as it is at 0 K, whether or not that survives to this temperature.", "The force constants were fitted to the forces in 70 randomly displaced supercells, with Born charges found by perturbation theory with PBEsol, on the crystal as relaxed in that.", "The forces are those of the antiferromagnetic state that was calculated, at 0 K. Heat that the spins carry is left out, and so is their scattering of phonons. That scattering would lower the lattice's part, above all where the spins are disordered. In our test at 300 K, MnF₂, MnO and MnTe, and NiO and Fe₂O₃ with a U, came out at 0.7 to 1.4 times their measured conductivities, but Cr₂O₃ at 3.4 times.", "The strongest bonds set the cubic forces' share, which says little of a loosely held atom.", "The carriers' medians are weighted by the heat that each mode carries, and that of the free path needn't be the product of the other two. These medians follow whichever modes still carry the heat, so more scattering can raise them.", "Branches are counted from the lowest at each wavevector.", "The phonons' mesh has 315 wavevectors, and a listed mode's share of the heat is that of all its equivalent wavevectors together. The modes nearest Γ also stand for the longer waves that the mesh misses, so their shares, and those of the lowest frequencies, depend on the mesh. The four-phonon rates are sampled at random, so the lifetime and share of a mode that is scattered mostly that way can be far off.", "Tunnelling between branches is in the conductivity, and is left out of the shares of the heat and of the medians.", "The grains' walls are taken to scatter every phonon. The values by axis within one grain have the bulk crystal's tunnelling.", "An element's sites are numbered in the order in which the structure lists them.", "The heat capacity and the diffusivity too are the vibrations' alone.", "Wavevectors q are in the reciprocal axes of the conventional cell.", "The remaining notes are on the crystal's structure and ground state.", "The gap in r²SCAN is typically 20 to 30% too narrow, by our tests.", "r²SCAN can choose the wrong magnetic order, or give one to a crystal that really has none."], "caution": "Some of these results are doubtful; see the notes after them.", "values": {"conductivity_W_per_m_K": 1.8, "conductivity_by_axis_W_per_m_K": {"a": 1.9, "b": 1.8, "c": 1.7}, "isotopically_pure_conductivity_W_per_m_K": 1.8, "conductivity_in_100_nm_grains_W_per_m_K": 1.6, "conductivity_by_axis_within_one_100_nm_grain_W_per_m_K": {"a": 1.6, "b": 1.6, "c": 1.5}, "frequency_below_which_heat_is_carried_in_100_nm_grains_cm-1": {"50%": 89, "90%": 436}, "percent_of_heat_by_the_lowest_three_branches_in_100_nm_grains": 43, "lattice_thermal_diffusivity_mm2_per_s": 0.7, "isochoric_heat_capacity_MJ_per_m3_K": 2.58, "heat_carriers": {"median_free_path_nm": 2.9, "median_speed_km_per_s": 2.3, "median_lifetime_ps": 1.4, "percent_of_heat_capacity_that_carries_half_the_heat": 1.5}, "frequency_below_which_heat_is_carried_cm-1": {"50%": 60, "90%": 409}, "percent_of_heat_by_frequency_cm-1": {"0 to 50": 46, "50 to 100": 14, "100 to 150": 8, "150 to 200": 7, "200 to 250": 5, "250 to 300": 2, "300 to 350": 3, "350 to 400": 4, "400 to 450": 3, "450 to 500": 4, "over 500": 4}, "percent_of_heat_by_branch": {"1": 12, "2": 20, "3": 21, "4": 4, "5": 1, "6": 1, "7 to 60": 42}, "modes_that_carry_the_most_heat": [{"branch": 3, "at": "q = (1/7, 0, 0)", "equivalent_wavevectors": 2, "frequency_cm-1": 50, "speed_km_per_s": 5.9, "lifetime_ps": 16, "percent_of_heat": 9.2}, {"branch": 2, "at": "q = (1/7, 0, 1/9)", "equivalent_wavevectors": 4, "frequency_cm-1": 31, "speed_km_per_s": 2.9, "lifetime_ps": 22, "percent_of_heat": 4.7}, {"branch": 2, "at": "q = (0, 1/5, 0)", "equivalent_wavevectors": 2, "frequency_cm-1": 25, "speed_km_per_s": 3.0, "lifetime_ps": 25, "percent_of_heat": 3.9}, {"branch": 3, "at": "q = (0, 1/5, 0)", "equivalent_wavevectors": 2, "frequency_cm-1": 38, "speed_km_per_s": 4.2, "lifetime_ps": 13, "percent_of_heat": 3.8}, {"branch": 3, "at": "q = (0, 0, 1/9)", "equivalent_wavevectors": 2, "frequency_cm-1": 38, "speed_km_per_s": 5.5, "lifetime_ps": 9.1, "percent_of_heat": 3.4}, {"branch": 1, "at": "q = (0, 1/5, 0)", "equivalent_wavevectors": 2, "frequency_cm-1": 22, "speed_km_per_s": 2.7, "lifetime_ps": 21, "percent_of_heat": 2.5}, {"branch": 2, "at": "q = (1/7, 1/5, 1/9)", "equivalent_wavevectors": 8, "frequency_cm-1": 37, "speed_km_per_s": 2.6, "lifetime_ps": 5.7, "percent_of_heat": 1.8}, {"branch": 2, "at": "q = (1/7, 0, 0)", "equivalent_wavevectors": 2, "frequency_cm-1": 25, "speed_km_per_s": 3.0, "lifetime_ps": 11, "percent_of_heat": 1.6}], "heat_capacity_weighted_anharmonic_linewidth_percent_of_frequency": 7.1, "cubic_forces_at_classical_thermal_displacements_percent_of_harmonic": 16, "four_phonon_percent_of_heat_carrying_phonons_scattering": 26, "tunnelling_percent_of_conductivity": 32}, "structure": {"cell": {"a": 5.863, "b": 8.125, "c": 5.542}, "sites": [["Gd", "4c", 0.0637, 0.25, 0.4786], ["In", "4a", 0, 0, 0], ["O", "4c", 0.4379, 0.25, 0.6361], ["O", "8d", 0.1919, 0.5704, 0.6879]], "relaxed_in": "r²SCAN", "starting_structure": "a guess, made by putting other elements into a known structure and scaling its cell"}, "ground_state": {"method": "r²SCAN", "program": "dft", "energy_above_hull_meV_per_atom": 26, "magnetic_order": "antiferromagnetic", "kind_of_order_is_decided_in_this_method": false}, "notes_on_the_results": {"notes": ["The conductivity would be 36% higher without four-phonon scattering, and unchanged in the relaxation-time approximation.", "Our own correction for the longest sound waves, which phono3py's mesh samples poorly, gives 11% of the conductivity.", "Tunnelling isn't calculated again for the mean values without four-phonon scattering, with one isotope of each element and in grains, but is held at 0.58 W/(m K).", "By the fitted force constants, the lowest optical mode at Γ is 51 cm⁻¹, with 45% of its kinetic energy on Gd, 37% on O (36% on O2) and 19% on In; and the lowest mode of the waves that double the cell, at q = (1/2, 0, 1/2), is 21 cm⁻¹, moving the atoms mostly along b, with 65% of its kinetic energy on Gd, 21% on O (20% on O2) and 14% on In. Under 40 cm⁻¹ the fit can be off by tens of cm⁻¹, and can hide a weak instability.", "At 300 K its phonons are strongly damped. Heat then also shifts their frequencies, which is left out, and can change the value by a third or more.", "A separate calculation of its harmonic spectrum, by frozen waves, found no imaginary mode at its own wavevectors.", "The remaining notes are on the crystal's structure and ground state.", "The crystal lies 26 meV per atom above another structure of this formula, a measured one (COD 7237332) in space group P6_3cm.", "The magnetic order is undecided, since the lowest states are too close to rank with confidence."]}, "run_times": {"this_property": ["Drawing of randomly displaced supercells: 2 s on 4 vCPUs (AMD EPYC).", "r²SCAN single point, 74 runs (spin-polarised): from 22 s (60 atoms, 6 k-points) to 92 s (100 atoms, 6 k-points) on 16 vCPUs (AMD EPYC), summing to 48 min.", "PBEsol single point, 2 runs (20 atoms, spin-polarised): 20 s (36 k-points) and 61 s (150 k-points) on 4 vCPUs (AMD EPYC).", "PBEsol relaxation (20 atoms, 36 k-points, spin-polarised, 6 steps): 19 s on 16 vCPUs (AMD EPYC).", "PBEsol single point with band energies, 2 runs (20 atoms, 150 k-points, spin-polarised): 22 s (bands at 4 k-points) and 38 s (bands at 72 k-points) on 16 vCPUs (AMD EPYC).", "PBEsol DFPT permittivity and Born charges with their ground state (20 atoms, 72 k-points, 288-point k-mesh for the field's response in a reduced basis, spin-polarised): 5.9 min on 16 vCPUs (AMD EPYC).", "phono3py and FourPhonon, phonon Boltzmann transport with three-phonon scattering and randomly sampled four-phonon processes, after a fit of force constants to given forces (20 atoms, 315 three-phonon q-points): 3.9 min on 16 vCPUs (AMD EPYC).", "Together these used 16 vCPU-hours."]}}